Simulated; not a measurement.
{"formula": "Cs2GeS4", "space_group": "C2/m", "property": "infrared spectrum", "method": {"name": "r²SCAN+rVV10, from the harmonic vibrations at Γ and the Born charges, with the response to a field in r²SCAN", "program": "dft", "known_error": "In our tests of r²SCAN on 200 measured infrared and Raman lines of 41 crystals, half of the frequencies were within 1.6% and nine in ten within 7%, soft ones worst, but no intensity was compared with a measurement."}, "notes": ["By symmetry, the optical modes are 13Ag + 8Bg, seen in Raman spectra alone; and 7Au + 11Bu, seen in infrared spectra alone.", "Only a few kinds of bond are examined in naming a mode's motion, so it may also stretch others.", "The lines are at their harmonic, transverse frequencies. Stability away from Γ wasn't calculated. Intensities are areas, averaged over directions and for a mole of the formula as it's written. A relative one has the largest as 100, and is null where symmetry forbids the line. Brackets give the direction of the field that is absorbed. Only the main shares of the kinetic energy are given.", "The remaining notes are on the crystal's structure and ground state.", "The gap in r²SCAN+rVV10 is typically 20 to 30% too narrow, by our tests."], "caution": "The crystal's structure or ground state is in some doubt; see the notes after the results.", "values": {"infrared_active_lines": 18, "strongest_line_cm-1": 455, "its_intensity_km_per_mol": 316, "total_intensity_km_per_mol": 1006, "highest_polar_longitudinal_frequency_cm-1": 476, "lines": [{"frequency_cm-1": 39, "symmetry": "Bg", "relative_intensity": null, "raman_active": true, "kinetic_energy": "Cs 57%, S 27%, Ge 16%"}, {"frequency_cm-1": 47, "symmetry": "Bg", "relative_intensity": null, "raman_active": true, "kinetic_energy": "Cs 92%"}, {"frequency_cm-1": 47, "symmetry": "Ag", "relative_intensity": null, "raman_active": true, "kinetic_energy": "Cs 79%"}, {"frequency_cm-1": 48, "symmetry": "Au (∥ b)", "relative_intensity": 0, "raman_active": false, "kinetic_energy": "Cs 91%"}, {"frequency_cm-1": 54, "symmetry": "Ag", "relative_intensity": null, "raman_active": true, "kinetic_energy": "Cs 95%"}, {"frequency_cm-1": 54, "symmetry": "Bu (⊥ b)", "relative_intensity": 0, "raman_active": false, "kinetic_energy": "Cs 94%"}, {"frequency_cm-1": 56, "symmetry": "Ag", "relative_intensity": null, "raman_active": true, "kinetic_energy": "Cs 98%"}, {"frequency_cm-1": 61, "symmetry": "Bu (⊥ b)", "relative_intensity": 0, "raman_active": false, "kinetic_energy": "Cs 93%"}, {"frequency_cm-1": 63, "symmetry": "Ag", "relative_intensity": null, "raman_active": true, "kinetic_energy": "Cs 90%"}, {"frequency_cm-1": 64, "symmetry": "Bg", "relative_intensity": null, "raman_active": true, "kinetic_energy": "Cs 43%, S 36%, Ge 22%"}, {"frequency_cm-1": 74, "symmetry": "Au (∥ b)", "relative_intensity": 15, "raman_active": false, "kinetic_energy": "Cs 44%, S 33%, Ge 24%", "motion": "shifts Ge₂S₈ groups"}, {"frequency_cm-1": 79, "symmetry": "Bu (⊥ b)", "relative_intensity": 16, "raman_active": false, "kinetic_energy": "Cs 47%, S 32%, Ge 20%"}, {"frequency_cm-1": 87, "symmetry": "Bg", "relative_intensity": null, "raman_active": true, "kinetic_energy": "S 95%", "motion": "turns Ge₂S₈ groups"}, {"frequency_cm-1": 90, "symmetry": "Ag", "relative_intensity": null, "raman_active": true, "kinetic_energy": "S 44%, Ge 31%, Cs 25%", "motion": "turns Ge₂S₈ groups"}, {"frequency_cm-1": 92, "symmetry": "Bu (⊥ b)", "relative_intensity": 13, "raman_active": false, "kinetic_energy": "Cs 47%, S 28%, Ge 25%"}, {"frequency_cm-1": 108, "symmetry": "Au (∥ b)", "relative_intensity": 0, "raman_active": false, "kinetic_energy": "S 92%", "motion": "bends Ge₂S₈ groups"}, {"frequency_cm-1": 110, "symmetry": "Bu (⊥ b)", "relative_intensity": 3, "raman_active": false, "kinetic_energy": "S 97%", "motion": "bends Ge₂S₈ groups"}, {"frequency_cm-1": 112, "symmetry": "Ag", "relative_intensity": null, "raman_active": true, "kinetic_energy": "S 66%, Ge 28%", "motion": "bends Ge₂S₈ groups"}, {"frequency_cm-1": 113, "symmetry": "Bg", "relative_intensity": null, "raman_active": true, "kinetic_energy": "S 87%", "motion": "bends Ge₂S₈ groups"}, {"frequency_cm-1": 135, "symmetry": "Au (∥ b)", "relative_intensity": 4, "raman_active": false, "kinetic_energy": "S 99%", "motion": "bends Ge₂S₈ groups"}, {"frequency_cm-1": 145, "symmetry": "Ag", "relative_intensity": null, "raman_active": true, "kinetic_energy": "S 77%, Ge 17%", "motion": "bends Ge₂S₈ groups"}, {"frequency_cm-1": 164, "symmetry": "Bg", "relative_intensity": null, "raman_active": true, "kinetic_energy": "S 80%, Ge 18%", "motion": "bends Ge₂S₈ groups"}, {"frequency_cm-1": 167, "symmetry": "Bu (⊥ b)", "relative_intensity": 27, "raman_active": false, "kinetic_energy": "S 90%", "motion": "bends Ge₂S₈ groups"}, {"frequency_cm-1": 169, "symmetry": "Bu (⊥ b)", "relative_intensity": 5, "raman_active": false, "kinetic_energy": "S 88%", "motion": "bends Ge₂S₈ groups"}, {"frequency_cm-1": 172, "symmetry": "Bg", "relative_intensity": null, "raman_active": true, "kinetic_energy": "S 99%", "motion": "bends Ge₂S₈ groups"}, {"frequency_cm-1": 186, "symmetry": "Ag", "relative_intensity": null, "raman_active": true, "kinetic_energy": "S 70%, Ge 30%", "motion": "bends Ge₂S₈ groups"}, {"frequency_cm-1": 187, "symmetry": "Au (∥ b)", "relative_intensity": 18, "raman_active": false, "kinetic_energy": "S 77%, Ge 23%", "motion": "bends Ge₂S₈ groups"}, {"frequency_cm-1": 203, "symmetry": "Ag", "relative_intensity": null, "raman_active": true, "kinetic_energy": "S 91%", "motion": "bends Ge₂S₈ groups"}, {"frequency_cm-1": 230, "symmetry": "Bu (⊥ b)", "relative_intensity": 14, "raman_active": false, "kinetic_energy": "S 66%, Ge 34%", "motion": "bends Ge₂S₈ groups"}, {"frequency_cm-1": 310, "symmetry": "Bg", "relative_intensity": null, "raman_active": true, "kinetic_energy": "S 68%, Ge 32%", "motion": "stretches Ge–S antisymmetrically"}, {"frequency_cm-1": 327, "symmetry": "Ag", "relative_intensity": null, "raman_active": true, "kinetic_energy": "S 89%", "motion": "stretches Ge–S symmetrically"}, {"frequency_cm-1": 330, "symmetry": "Au (∥ b)", "relative_intensity": 31, "raman_active": false, "kinetic_energy": "S 64%, Ge 36%", "motion": "stretches Ge–S antisymmetrically"}, {"frequency_cm-1": 341, "symmetry": "Bu (⊥ b)", "relative_intensity": 8, "raman_active": false, "kinetic_energy": "S 93%", "motion": "stretches Ge–S symmetrically"}, {"frequency_cm-1": 397, "symmetry": "Bu (⊥ b)", "relative_intensity": 62, "raman_active": false, "kinetic_energy": "S 85%, Ge 15%", "motion": "stretches Ge–S symmetrically"}, {"frequency_cm-1": 408, "symmetry": "Ag", "relative_intensity": null, "raman_active": true, "kinetic_energy": "S 82%, Ge 18%", "motion": "stretches Ge–S symmetrically"}, {"frequency_cm-1": 452, "symmetry": "Ag", "relative_intensity": null, "raman_active": true, "kinetic_energy": "S 61%, Ge 39%", "motion": "stretches Ge–S antisymmetrically"}, {"frequency_cm-1": 455, "symmetry": "Bu (⊥ b)", "relative_intensity": 100, "raman_active": false, "kinetic_energy": "S 60%, Ge 40%", "motion": "stretches Ge–S antisymmetrically"}, {"frequency_cm-1": 475, "symmetry": "Au (∥ b)", "relative_intensity": 0, "raman_active": false, "kinetic_energy": "S 100%", "motion": "stretches S–S"}, {"frequency_cm-1": 487, "symmetry": "Ag", "relative_intensity": null, "raman_active": true, "kinetic_energy": "S 98%", "motion": "stretches S–S"}]}, "structure": {"cell": {"a": 14.688, "b": 7.335, "c": 9.768, "beta": 122.42}, "sites": [["Cs", "4i", 0.0841, 0, 0.3493], ["Cs", "4i", 0.336, 0, 0.2122], ["Ge", "4i", 0.3427, 0, 0.7968], ["S", "4i", 0.1858, 0, 0.765], ["S", "4i", 0.3744, 0, 0.6067], ["S", "8j", 0.0795, 0.2559, 0.0306]], "relaxed_in": "r²SCAN+rVV10", "starting_structure": "a measured one from the Crystallography Open Database"}, "ground_state": {"method": "r²SCAN+rVV10", "program": "dft", "energy_above_hull_meV_per_atom": 0, "magnetic_order": "none"}, "notes_on_the_results": {"notes": ["The Born charges, as means over directions and each element's atoms, are 1.34 for Cs, 2.29 for Ge and −1.24 for S. A line's dipole needn't follow from the mean Born charges, since their principal values run from 1.08 to 1.61 for Cs, from 1.76 to 2.66 for Ge and from −2.58 to −0.52 for S.", "The remaining notes are on the crystal's structure and ground state.", "Learned potentials relaxed some other structures of this formula and put them higher, and DFT didn't calculate them, so one may still be lower."]}, "run_times": {"this_property": ["r²SCAN+rVV10 finite-difference Γ-point phonons with their ground state (14 atoms, 36 k-points): 96 s on 16 vCPUs (AMD EPYC).", "r²SCAN DFPT permittivity and Born charges with their ground state (14 atoms, 36 k-points, further k-points of its own for the field's response): 20 s on 16 vCPUs (AMD EPYC).", "Together these used 31 vCPU-minutes."]}}